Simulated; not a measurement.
{"formula": "HgSe", "space_group": "P6_3/m", "property": "phonon spectrum", "method": {"name": "harmonic phonons by finite displacements in r²SCAN+rVV10", "program": "Our DFT code for the forces and phonopy 4.13 for the interpolation, with our own scripts for the force constants and sums", "known_error": "In our tests of r²SCAN, 11 of 136 crystals with a measured structure had an imaginary mode, and in 7 crystals whose lowest mode was at 20i to 73i cm⁻¹, VASP's lay within 9 cm⁻¹ of it."}, "notes": ["The electrons are smeared by 0.15 eV, which weakens any anomaly that comes from the Fermi surface.", "The zone's boundary is listed only where a wave doubles the cell.", "The k-points can move a metal's low modes far: in our tests a denser mesh raised one by half in one metal, and made a large imaginary one real in another.", "A negative frequency is an imaginary one.", "The values leave out spin–orbit coupling."], "caution": "Some of these results are doubtful; see the notes after them.", "structure": {"cell": {"a": 10.662, "c": 4.218}, "sites": [["Hg", "6h", 0.0578, 0.361, 0.25], ["Se", "6h", 0.1037, 0.6767, 0.25]], "relaxed_in": "r²SCAN+rVV10", "starting_structure": "a calculated one from the Alexandria database"}, "values": {"has_imaginary_modes": null, "highest_frequency_cm-1": 205, "optical_frequencies_at_gamma_cm-1": [1, 8, 8, 18, 18, 24, 28, 35, 35, 39, 53, 59, 59, 63, 63, 120, 125, 125, 129, 132, 132, 137, 137, 142, 153, 153, 165, 183, 183, 185, 191, 203, 203], "frequencies_at_zone_boundary_cm-1": {"M": [-5, 9, 12, 12, 12, 15, 16, 17, 20, 34, 34, 37, 40, 49, 57, 61, 63, 64, 123, 125, 127, 130, 132, 132, 135, 136, 141, 154, 157, 163, 180, 187, 188, 200, 201, 204], "A": [21, 21, 21, 21, 30, 30, 36, 36, 36, 36, 36, 36, 54, 54, 63, 63, 63, 63, 132, 132, 132, 132, 140, 140, 169, 169, 182, 182, 182, 182, 193, 193, 193, 193, 203, 203], "L": [22, 22, 24, 24, 26, 26, 34, 34, 35, 35, 37, 37, 58, 58, 61, 61, 63, 63, 133, 133, 135, 135, 138, 138, 173, 173, 175, 175, 179, 179, 195, 195, 198, 198, 200, 200]}, "dispersion_cm-1": {"(ζ, 0, 0)": {"ζ = 0": [0, 0, 0, 1, 8, 8, 18, 18, 24, 28, 35, 35, 39, 53, 59, 59, 63, 63, 120, 125, 125, 129, 132, 132, 137, 137, 142, 153, 153, 165, 183, 183, 185, 191, 203, 203], "ζ = 1/4*": [-5, 6, 7, 9, 11, 17, 17, 21, 22, 27, 35, 36, 38, 54, 56, 60, 63, 64, 121, 124, 127, 130, 132, 134, 134, 136, 142, 153, 155, 164, 181, 186, 187, 194, 202, 205], "ζ = 5/12*": [-5, 8, 11, 11, 12, 16, 17, 17, 21, 32, 34, 37, 39, 50, 57, 61, 63, 64, 122, 125, 127, 130, 132, 132, 135, 136, 141, 154, 156, 163, 181, 187, 188, 199, 201, 205], "ζ = 1/2": [-5, 9, 12, 12, 12, 15, 16, 17, 20, 34, 34, 37, 40, 49, 57, 61, 63, 64, 123, 125, 127, 130, 132, 132, 135, 136, 141, 154, 157, 163, 180, 187, 188, 200, 201, 204]}, "(ζ, ζ, 0)": {"ζ = 0": [0, 0, 0, 1, 8, 8, 18, 18, 24, 28, 35, 35, 39, 53, 59, 59, 63, 63, 120, 125, 125, 129, 132, 132, 137, 137, 142, 153, 153, 165, 183, 183, 185, 191, 203, 203], "ζ = 1/3*": [-4, 9, 9, 12, 12, 15, 15, 15, 15, 34, 34, 38, 41, 54, 54, 58, 65, 65, 123, 126, 126, 128, 134, 134, 135, 135, 140, 156, 156, 162, 180, 188, 188, 198, 204, 204], "ζ = 1/2": [-5, 9, 12, 12, 12, 15, 16, 17, 20, 34, 34, 37, 40, 49, 57, 61, 63, 64, 123, 125, 127, 130, 132, 132, 135, 136, 141, 154, 157, 163, 180, 187, 188, 200, 201, 204]}, "(0, 0, ζ)": {"ζ = 0": [0, 0, 0, 1, 8, 8, 18, 18, 24, 28, 35, 35, 39, 53, 59, 59, 63, 63, 120, 125, 125, 129, 132, 132, 137, 137, 142, 153, 153, 165, 183, 183, 185, 191, 203, 203], "ζ = 1/4*": [-13, -12, -12, 24, 24, 29, 32, 32, 37, 40, 45, 45, 46, 51, 58, 58, 62, 62, 126, 126, 132, 132, 134, 141, 148, 161, 161, 167, 170, 170, 185, 185, 194, 196, 199, 199], "ζ = 7/24*": [-13, -10, -10, 24, 24, 30, 32, 32, 37, 42, 45, 45, 49, 51, 58, 58, 63, 63, 127, 127, 132, 132, 135, 141, 154, 167, 167, 168, 174, 174, 186, 186, 195, 198, 198, 198], "ζ = 1/2": [21, 21, 21, 21, 30, 30, 36, 36, 36, 36, 36, 36, 54, 54, 63, 63, 63, 63, 132, 132, 132, 132, 140, 140, 169, 169, 182, 182, 182, 182, 193, 193, 193, 193, 203, 203]}}, "density_of_states": {"bin_width_cm-1": 20, "percent_of_modes": [8, 20, 12, 7, 0, 0, 17, 5, 10, 13, 4], "percent_imaginary": 2.5}, "mean_frequency_cm-1": null, "zero_point_energy_meV_per_atom": null, "vibrational_entropy_J_per_K_mol_atoms": null, "isochoric_heat_capacity_J_per_K_mol_atoms": null}, "measured": ["Measured on HgSe (F-43m): highest zone-centre phonon 133 cm⁻¹ (90 K, Raman scattering)."], "ground_state": {"method": "r²SCAN+rVV10", "program": "our DFT code", "energy_above_hull_meV_per_atom": 121, "magnetic_order": "none"}, "notes_on_the_results": {"notes": ["The force constants are from frozen waves at 4 distinct wavevectors, on a superlattice that is at least 8 Å across. The softest waves were calculated again with more k-points. One more wave was calculated, where the interpolation was imaginary.", "It isn't settled whether any mode is imaginary. The lowest calculated mode is 5i cm⁻¹ at M. That mode's stiffness is within the calculation's noise of zero. It has 85% of its kinetic energy on Hg and 15% on Se, and moves the atoms mostly along c. Hg moves furthest.", "The sums over the modes don't count as values, since they need every mode to be real, which is in doubt. With every imaginary mode, which is 2.5% of all, taken as a real one of the same size, the sums over the zone give a mean frequency of 100 cm⁻¹, a zero-point energy of 18.5 meV per atom, and at 298 K an entropy of 52.4 and a heat capacity of 24.3 J/(K·mol of atoms). The lowest gap in the spectrum runs from 65 to 120 cm⁻¹.", "It's calculated as a metal, without LO–TO splitting, so if the real crystal has a gap, the top of each band of modes may be too low.", "The dispersion's lines are in the reciprocal axes of the conventional cell, and run from Γ up to the wave that doubles the primitive cell. A point with * is interpolated, which is least sure for the lowest branches, and can make a real mode imaginary. On a superlattice under 10 Å across, a low mode with * can be off by half or more, as one was in our test of HfVGe. A mode with * that lies below the lowest calculated one may be the interpolation's own error. Here the interpolation may well make the lowest modes too soft.", "The remaining notes are on the crystal's structure and ground state.", "The crystal lies 121 meV per atom above another structure of this formula, one from the Materials Project in space group P3_221.", "Another structure of this formula, a measured one (COD 9000047) in space group F-43m, lies 96 meV per atom below the crystal.", "The ground state's bands, in r²SCAN+rVV10, touch or overlap only slightly, and that functional can close a real gap."]}, "run_times": {"this_property": ["Our DFT code, r²SCAN+rVV10 single point (12 atoms, 160 k-points): 26 s on 4 vCPUs (AMD EPYC).", "Our DFT code, r²SCAN+rVV10 single point, 76 runs: from 26 s (12 atoms, 504 k-points) to 4.7 min (48 atoms, 48 k-points) on 16 vCPUs, summing to 2.3 h.", "phonopy, phonon spectrum and thermal properties from given force constants (12 atoms): 2 s on 4 vCPUs (Intel Xeon).", "phonopy, phonon density of states from given force constants (12 atoms): 2 s on 4 vCPUs (AMD EPYC).", "phonopy, phonon dispersion from given force constants (12 atoms): 2 s on 4 vCPUs (AMD EPYC).", "Together these used 37 vCPU-hours."]}}